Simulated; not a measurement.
{"property": "formation energy of a vacancy, by several methods", "host": "Si2N2O", "host_structure": "orthorhombic", "defect": "neutral vacancy of O", "charge": 0, "unpaired_electrons": 0, "definition": "The energy to take one atom of O out of the crystal and into half a free O₂ molecule in its triplet, which each method calculates in a box of 11 Å at Γ, with no empirical correction. The vacancy was relaxed from one slightly shaken start, and no other form or spin was sought. The neutral state needn't be the stable one.", "in_every_method": "The structures are r²SCAN's, in fixed supercells on the host's r²SCAN lattice, and the other methods' values are at those. A method shares the doubts of those that it builds on. There is no zero-point, thermal or spin–orbit term, and the two functionals have no added dispersion term. The values are for supercells with no spin polarisation, and a state with opposite moments on two parts of the defect can be lower.", "check_against_measurements": "The measured energies are few and unsure, and were converted to these references. Those of O vacancies are in MgO, SrO, BaO, Cu₂O and ThO₂, where ThO₂'s is of an ionised vacancy, and the methods agree far better with each other than with MgO's, BaO's and ThO₂'s. Those of F centres are in CsCl, CsBr and CsI.", "methods": [{"method": "r²SCAN", "program": "dft", "how": "Plane-wave PAW DFT at 520 eV, in 240 sites. The structures were relaxed with Γ alone, and the value is from single points with one mean-value k-point.", "known_error": "It missed 5 measured O vacancies by 0.98 eV on average (at worst 1.89 too low), and 3 F centres by 0.27.", "formation_energy_eV": 5.88}, {"method": "HSE06", "program": "dft", "how": "r²SCAN's value, plus the change from r²SCAN to HSE06 in self-consistent single points, in 80 sites at 520 eV with 2×2×2 k-points.", "known_error": "It missed 5 measured O vacancies by 1.25 eV on average (at worst 2.31 too low), and 3 F centres by 0.53.", "formation_energy_eV": 5.73}, {"method": "RPA+ on r²SCAN's orbitals", "program": "dft", "how": "r²SCAN's value, plus the change from r²SCAN to exact exchange with random-phase correlation and a local short-range correction, evaluated once on r²SCAN's orbitals. That is for the whole cell of 80 sites at 500 eV, without the cores' correlation, at the one k-point (½, ½, 0).", "known_error": "It missed 5 measured O vacancies by 0.90 eV on average (at worst 1.82 too low), and 3 F centres by 0.13.", "formation_energy_eV": 5.78, "each_run_with_its_scf": ["7.7 minutes on 32 vCPUs, with 16 GiB", "8.4 minutes on 32 vCPUs, with 15 GiB", "0.5 minutes on 32 vCPUs, with 3 GiB"]}, {"method": "RPA+ on HSE06's orbitals", "program": "dft", "how": "HSE06's value, plus the change from HSE06 to exact exchange with random-phase correlation and a local short-range correction, evaluated once on HSE06's orbitals. That is for the whole cell of 80 sites at 500 eV, without the cores' correlation, at the one k-point (½, ½, 0).", "known_error": "It missed 5 measured O vacancies by 0.86 eV on average (at worst 1.76 too low), and 3 F centres by 0.12.", "formation_energy_eV": 5.84, "each_run_with_its_scf": ["8.0 minutes on 32 vCPUs, with 23 GiB", "9.9 minutes on 32 vCPUs, with 23 GiB", "1.1 minutes on 32 vCPUs, with 3 GiB"]}, {"method": "CCSD(T) embedded in RPA+", "program": "dft", "how": "The value in RPA+ on HSE06's orbitals, plus the change when coupled cluster with singles, doubles and perturbative triples replaces it for 56 electrons on and around 1 O, 2 Si and 6 N in the perfect crystal, and for the same region with its defect, in the same cell and at the same k-point. It keeps about 8 to 11 virtual natural orbitals for each occupied one, with an MP2 correction for more. The rest of the crystal stays in RPA+. The molecule is wholly in CCSD(T).", "known_error": "It missed 5 measured O vacancies by 0.84 eV on average (at worst 1.71 too low), and 3 F centres by 0.05. More virtual orbitals raised MgO's by 0.03 eV, but a Schottky pair's in NaCl by 0.27. No larger region was tried, and it could move a value by tenths of an eV.", "formation_energy_eV": 6.09, "each_run_with_its_scf_and_rpa": ["46.5 minutes on 32 vCPUs, with 32 GiB", "22.4 minutes on 32 vCPUs, with 28 GiB", "1.1 minutes on 32 vCPUs, with 3 GiB", "3.3 minutes on 32 vCPUs, with 8 GiB"]}], "warnings_in_those_runs": {"correlation_precision": "With these settings, the correlated method runs partly below double precision."}, "structures": {"about": "r²SCAN's places in the smaller cell, in Å, of the atoms near the change, in the perfect crystal and then with each defect. A star marks CCSD(T)'s region.", "unit_cell_ang": [[0.0, 0.0, 4.856], [4.442, -2.751, 0.0], [4.442, 2.751, 0.0]], "supercell_ang": [[8.884, -5.501, 0.0], [8.884, 5.501, 0.0], [0.0, -5.501, 9.712]], "atoms": ["O* 0.00 0.00 0.00 → absent", "Si* -1.57 0.33 0.25 → -1.32 0.34 0.25", "Si* 1.57 0.33 0.25 → 1.33 0.34 0.25", "N* -2.50 -0.91 -0.50 → -2.29 -0.92 -0.51", "N* 2.50 -0.91 -0.50 → 2.30 -0.92 -0.51", "N* -1.94 1.84 -0.50 → -1.90 1.83 -0.50", "N* 1.94 1.84 -0.50 → 1.91 1.83 -0.50", "N* -1.94 0.48 1.92 → -1.84 0.46 1.92", "N* 1.94 0.48 1.92 → 1.84 0.46 1.92"]}, "run_times": ["r²SCAN relaxation of the crystal, in the DFT code (10 atoms): 14 s on 16 vCPUs (AMD EPYC).", "r²SCAN relaxation, in the DFT code, 3 runs (2 to 239 atoms): 8 to 26 s each on 16 vCPUs (AMD EPYC).", "r²SCAN single point, in the DFT code, 5 runs (2 to 240 atoms): 11 to 33 s each on 16 vCPUs (AMD EPYC).", "HSE06 single point, in the DFT code, 3 runs (2 to 80 atoms): 15 to 66 s each on 16 vCPUs (AMD EPYC).", "RPA+ single point on r²SCAN's orbitals, in the DFT code, 2 runs (79 to 80 atoms): 465 to 506 s each on 32 vCPUs (AMD EPYC).", "RPA+ single point, in the DFT code, 2 runs (2 atoms): 34 to 67 s each on 32 vCPUs (Intel Xeon).", "RPA+ single point on HSE06's orbitals, in the DFT code, 2 runs (79 to 80 atoms): 479 to 597 s each on 32 vCPUs (AMD EPYC).", "CCSD(T) within RPA+ single point on HSE06's orbitals, in the DFT code, 2 runs (79 to 80 atoms): 1,343 to 2,789 s each on 32 vCPUs (AMD EPYC, Intel Xeon).", "CCSD(T) within RPA+ single point, in the DFT code (2 atoms): 201 s on 32 vCPUs (Intel Xeon)."]}